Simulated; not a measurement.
{"material": "amorphous SiO₂/largely crystalline HfO₂ with an oxide layer of 75% W and 25% Pb", "family": "dipole layers between amorphous silica and largely crystalline hafnia", "design": {"dopant": "Pb", "codopant": "W", "share": 75}, "added_cations_1e14_per_cm2": {"Pb": 1.81, "W": 5.44}, "method": "Learned potentials made this structure. NEP89 quenched the two films, and PET-MAD relaxed them, and then, with every mass set to 25 u, melted the middle of the stack at 5000 K, held it at 3200 K for 4.5 ps, cooled it to 1400 K in 9 ps and then to 100 K, and relaxed it. r²SCAN at 500 eV (PAW, Γ point, dipole correction) then relaxed it for up to 12 steps, towards 0.12 eV/Å. Atoms tagged 0 stayed where the potentials put them, and those tagged 2 moved as one body. The undoped stacks' and crystalline oxides' values were calculated beforehand in the DFT code, with the same PAW files. A threshold shift is the vacuum step of a blank, which is the same stack with a layer of HfO₂, less this stack's.", "check_against_measurements": "This method missed its check: for six elements, differences between mean shifts were 0.32 V off, where 0.25 was allowed and predicting no change gives 0.44. That supports a large change's direction, and not its size. The other quantities are unchecked. No measured shift was compared for Pb. No measured shift was compared for W.", "limits": "There is no silicon channel, gate metal or fixed charge, and the layer was put at the interface by hand. The potentials have no explicit long-range electrostatics. PET-MAD's energies favour large dipoles more than r²SCAN's do, so it probably exaggerates differences between layers. The slab's free faces can set its gap. The melt's height is fixed by an assumed volume for each oxide, which the added thickness mostly repeats.", "note": "This is one small glass. Its step scatters from glass to glass by 0.6 to 1.2 V, depending on the layer, so only the mean of many is a prediction. A state's shares are as the DFT code divides it among the atoms, and another division would give other shares.", "zero_of_the_shifts": "The blank only adds HfO₂ to HfO₂, which should shift nothing, yet its vacuum step lies 0.26 ± 0.05 V from that of the stack with no layer, for an unknown cause. So the zero of these shifts is unsure by about that much, and those from the blank were mostly more negative than the measured ones.", "threshold_shift_of_all_cells_V": {"mean": -0.523, "standard_error": 0.065, "cells": 128, "mean_from_the_stack_with_no_layer": -0.258}, "r2SCAN": {"vacuum_step_hafnia_less_silica_eV": -0.976, "slab_gap_eV": 2.163, "highest_filled_state_shares": {"Si": 0.0, "O": 0.94, "Hf": 0.06, "Pb": 0.0, "W": 0.0}, "lowest_empty_state_shares": {"Si": 0.0, "O": 0.39, "Hf": 0.02, "Pb": 0.0, "W": 0.58}, "threshold_shift_V": -0.184, "largest_force_left_eV_per_angstrom": 0.797, "dopants": {"Pb": {"effective_coordination_number": 4.94, "oxygen_bond_angstrom": 2.47, "share_of_its_oxygens_on_Si": 0.2, "share_of_its_oxygens_on_Hf": 0.5}, "W": {"effective_coordination_number": 4.6, "oxygen_bond_angstrom": 1.85, "share_of_its_oxygens_on_Si": 0.04, "share_of_its_oxygens_on_Hf": 0.62}}, "Si_O_Si_bridges": 48, "oxygens_on_one_Si": 1, "O_O_bonds": 0}, "structure_from_the_learned_potentials": {"cell_angstrom": [10.5, 10.5, 31.0], "elements": "Si Si O O Si O Si O Si Si O O O O O O Si O O Si O O Si O O O O O Si O O O O Si O O Si Si O O Si O Si Si O O Si Si O O O O O O Si O O O O O O O Si O O Si O Si Si O O Si O O O O O O Hf O Hf O O O Hf O O O O O O O Hf O O Hf O O O Hf O Hf Hf Hf Hf O Hf O Hf Hf O Hf O O O O O Hf O O Hf Hf O O Hf Hf O O O O O O O O O Hf Hf O O O Hf O Hf Hf Pb O W O W O O O O Pb W O O O O O O W O O W O O O O O W O", "tags": "0101000011100001110111100100111111100110000111000101011000111001111011102221111221112111112212221111212212212112212121122121211112111222112111121111111111111111111111111111", "positions_angstrom": [[4.026, 0.804, 6.295], [8.314, 4.222, 13.332], [7.85, 9.579, 5.449], [7.905, 6.379, 10.184], [6.425, 9.243, 6.206], [7.815, 1.216, 8.663], [9.622, 6.257, 6.124], [5.628, 2.714, 8.942], [4.616, 8.219, 11.663], [2.716, 2.569, 10.772], [1.354, 5.585, 11.836], [0.784, 2.546, 5.604], [5.471, 4.987, 5.655], [0.204, 5.222, 5.424], [9.85, 6.064, 7.743], [4.629, 9.625, 10.783], [7.155, 2.491, 9.393], [1.759, 9.921, 9.646], [6.724, 6.075, 7.716], [7.113, 5.413, 9.147], [10.425, 4.455, 9.951], [3.521, 3.907, 10.331], [0.447, 4.272, 11.496], [9.876, 7.841, 5.777], [8.093, 5.905, 5.614], [4.282, 9.06, 13.038], [2.8, 4.302, 5.543], [1.184, 4.244, 7.617], [7.518, 6.86, 11.704], [7.107, 2.196, 10.971], [1.544, 6.34, 9.316], [2.138, 1.992, 9.382], [8.553, 4.521, 14.955], [4.694, 4.026, 9.238], [5.674, 5.152, 9.852], [3.598, 0.368, 7.828], [8.024, 10.09, 8.572], [1.95, 6.746, 10.854], [6.015, 7.425, 11.743], [4.524, 2.376, 6.139], [1.084, 0.961, 5.907], [5.212, 10.276, 5.822], [9.383, 9.387, 6.019], [8.739, 9.624, 11.584], [9.714, 4.037, 12.531], [3.76, 1.573, 11.423], [1.238, 4.073, 6.005], [2.177, 0.593, 8.617], [4.113, 4.438, 7.796], [5.5, 0.882, 12.868], [6.049, 7.687, 5.808], [3.512, 7.123, 11.112], [2.629, 0.649, 5.426], [8.19, 9.544, 10.063], [6.929, 1.513, 12.426], [6.734, 9.429, 7.809], [9.28, 9.691, 7.624], [1.032, 0.646, 7.495], [7.848, 3.939, 9.02], [1.428, 2.992, 11.663], [1.146, 8.064, 11.36], [10.432, 10.447, 5.326], [4.257, 4.004, 6.238], [7.949, 0.237, 12.456], [7.626, 5.565, 12.71], [1.296, 9.674, 11.171], [10.283, 10.135, 11.566], [0.467, 5.274, 8.637], [4.123, 0.077, 12.092], [8.522, 8.089, 12.135], [2.332, 10.309, 12.232], [6.55, 6.152, 6.122], [5.585, 9.731, 24.863], [8.05, 8.312, 23.52], [3.035, 9.855, 24.976], [4.272, 8.495, 16.109], [5.29, 9.593, 20.379], [7.351, 2.528, 21.044], [6.046, 5.733, 18.835], [0.058, 9.883, 25.019], [9.886, 1.308, 24.666], [0.395, 4.72, 22.953], [0.38, 8.156, 23.012], [2.624, 6.56, 21.319], [9.654, 4.646, 24.533], [2.38, 9.852, 21.235], [5.392, 5.058, 22.826], [8.912, 9.498, 17.219], [4.531, 6.279, 17.505], [7.705, 6.26, 21.474], [3.146, 6.512, 24.903], [8.075, 4.46, 23.349], [2.332, 1.161, 20.38], [0.65, 2.971, 24.812], [8.519, 6.338, 24.994], [6.806, 9.916, 23.293], [1.828, 2.94, 21.259], [6.904, 8.118, 15.272], [5.82, 4.289, 20.275], [0.141, 9.625, 18.381], [5.614, 1.256, 23.057], [3.859, 8.354, 21.041], [4.29, 8.194, 24.414], [1.98, 2.967, 23.287], [7.028, 9.415, 19.558], [2.802, 8.222, 23.0], [1.691, 9.918, 23.369], [7.51, 0.898, 19.096], [4.342, 1.008, 24.667], [8.838, 1.161, 20.596], [9.917, 3.565, 17.201], [9.712, 7.987, 24.571], [0.459, 6.398, 24.875], [5.317, 8.298, 22.65], [2.88, 4.76, 23.059], [9.14, 8.942, 19.663], [5.867, 1.698, 25.674], [0.889, 4.146, 19.85], [7.17, 7.422, 19.012], [8.737, 2.918, 25.375], [7.016, 6.286, 23.476], [8.212, 4.373, 21.001], [8.125, 0.828, 23.945], [0.277, 1.084, 22.915], [4.409, 4.895, 24.568], [4.043, 5.124, 21.199], [4.202, 1.814, 20.341], [7.729, 10.203, 21.438], [4.89, 1.036, 17.859], [3.566, 2.972, 24.737], [0.193, 0.566, 19.81], [10.077, 5.545, 20.463], [6.014, 9.322, 17.68], [5.638, 6.724, 24.85], [2.82, 1.104, 23.145], [1.773, 6.422, 23.305], [5.791, 2.343, 19.408], [1.17, 5.186, 18.069], [6.098, 4.251, 25.354], [4.92, 6.677, 20.294], [3.144, 4.676, 17.563], [3.611, 8.561, 18.776], [9.133, 6.907, 19.354], [6.927, 2.765, 24.435], [1.154, 8.72, 14.287], [7.983, 4.882, 18.933], [5.488, 7.001, 15.971], [1.768, 2.494, 18.677], [8.505, 4.449, 16.824], [7.313, 3.136, 17.026], [3.173, 0.317, 16.173], [0.075, 6.803, 15.222], [9.376, 9.508, 14.522], [5.509, 2.258, 15.89], [0.806, 6.787, 16.845], [2.428, 0.138, 18.474], [7.181, 0.54, 15.488], [6.81, 5.902, 16.745], [9.745, 3.046, 20.416], [9.405, 6.226, 17.377], [1.174, 8.646, 16.663], [8.041, 9.532, 15.647], [7.417, 2.824, 13.365], [3.016, 4.566, 19.58], [2.05, 1.498, 17.088], [0.454, 0.878, 16.731], [4.937, 6.083, 14.666], [4.981, 3.727, 17.953], [2.637, 3.061, 16.297], [2.389, 6.141, 16.24], [4.225, 9.708, 17.572], [0.494, 7.639, 18.694]]}, "structure_after_r2SCAN": {"cell_angstrom": [10.5, 10.5, 31.0], "elements": "Si Si O O Si O Si O Si Si O O O O O O Si O O Si O O Si O O O O O Si O O O O Si O O Si Si O O Si O Si Si O O Si Si O O O O O O Si O O O O O O O Si O O Si O Si Si O O Si O O O O O O Hf O Hf O O O Hf O O O O O O O Hf O O Hf O O O Hf O Hf Hf Hf Hf O Hf O Hf Hf O Hf O O O O O Hf O O Hf Hf O O Hf Hf O O O O O O O O O Hf Hf O O O Hf O Hf Hf Pb O W O W O O O O Pb W O O O O O O W O O W O O O O O W O", "tags": "0101000011100001110111100100111111100110000111000101011000111001111011102221111221112111112212221111212212212112212121122121211112111222112111121111111111111111111111111111", "positions_angstrom": [[4.026, 0.804, 6.295], [8.39, 4.147, 13.326], [7.85, 9.579, 5.449], [7.985, 6.303, 10.177], [6.425, 9.243, 6.206], [7.815, 1.216, 8.663], [9.622, 6.257, 6.124], [5.628, 2.714, 8.942], [4.719, 8.146, 11.545], [2.73, 2.564, 10.709], [1.436, 5.537, 11.809], [0.784, 2.546, 5.604], [5.471, 4.987, 5.655], [0.204, 5.222, 5.424], [9.85, 6.064, 7.743], [4.7, 9.564, 10.696], [7.165, 2.5, 9.356], [1.834, 9.952, 9.699], [6.724, 6.075, 7.716], [7.144, 5.397, 9.126], [10.45, 4.444, 9.949], [3.554, 3.907, 10.337], [0.497, 4.244, 11.481], [9.876, 7.841, 5.777], [8.093, 5.905, 5.614], [4.413, 8.996, 12.943], [2.8, 4.302, 5.543], [1.184, 4.244, 7.617], [7.613, 6.792, 11.695], [7.153, 2.224, 10.934], [1.556, 6.336, 9.298], [2.138, 2.035, 9.31], [8.687, 4.254, 14.953], [4.714, 4.034, 9.229], [5.71, 5.142, 9.845], [3.598, 0.368, 7.828], [8.024, 10.09, 8.572], [1.99, 6.716, 10.831], [6.099, 7.352, 11.67], [4.524, 2.376, 6.139], [1.084, 0.961, 5.907], [5.212, 10.276, 5.822], [9.383, 9.387, 6.019], [8.803, 9.577, 11.555], [9.77, 3.983, 12.501], [3.746, 1.495, 11.291], [1.238, 4.073, 6.005], [2.177, 0.593, 8.617], [4.113, 4.438, 7.796], [5.527, 0.854, 12.732], [6.049, 7.687, 5.808], [3.57, 7.077, 11.069], [2.629, 0.649, 5.426], [8.217, 9.513, 10.044], [6.989, 1.483, 12.349], [6.734, 9.429, 7.809], [9.28, 9.691, 7.624], [1.032, 0.646, 7.495], [7.867, 3.926, 8.951], [1.463, 2.947, 11.64], [1.23, 8.041, 11.36], [10.432, 10.447, 5.326], [4.257, 4.004, 6.238], [7.977, 0.201, 12.38], [7.709, 5.516, 12.738], [1.339, 9.644, 11.204], [10.33, 10.126, 11.506], [0.467, 5.274, 8.637], [4.202, 0.05, 11.967], [8.588, 8.041, 12.087], [2.434, 10.226, 12.272], [6.55, 6.152, 6.122], [5.623, 9.528, 24.514], [8.088, 8.109, 23.171], [3.073, 9.652, 24.627], [4.322, 8.31, 15.737], [5.307, 9.339, 20.007], [7.496, 2.424, 20.612], [6.031, 5.507, 18.593], [0.096, 9.679, 24.67], [9.924, 1.105, 24.317], [0.349, 4.492, 22.575], [0.415, 7.946, 22.666], [2.618, 6.332, 20.98], [9.691, 4.442, 24.184], [2.444, 9.654, 20.889], [5.421, 4.868, 22.468], [8.926, 9.336, 16.993], [4.602, 6.179, 17.206], [7.981, 6.076, 21.147], [3.184, 6.309, 24.555], [8.113, 4.257, 23.0], [2.468, 0.972, 20.038], [0.688, 2.768, 24.464], [8.557, 6.134, 24.645], [6.844, 9.713, 22.944], [2.099, 2.872, 20.872], [7.027, 7.939, 14.962], [5.638, 4.005, 19.897], [0.159, 9.368, 18.108], [5.652, 1.053, 22.708], [3.886, 8.101, 20.699], [4.328, 7.991, 24.065], [2.017, 2.764, 22.938], [7.054, 9.215, 19.206], [2.84, 8.018, 22.651], [1.729, 9.715, 23.021], [7.557, 0.683, 18.738], [4.379, 0.805, 24.318], [8.903, 0.937, 20.225], [9.906, 3.277, 17.407], [9.75, 7.784, 24.222], [0.497, 6.194, 24.526], [5.369, 8.087, 22.308], [2.918, 4.556, 22.71], [9.145, 8.765, 19.434], [5.905, 1.495, 25.326], [0.988, 3.87, 19.322], [7.17, 7.202, 18.78], [8.775, 2.714, 25.026], [7.054, 6.083, 23.127], [8.59, 4.136, 20.837], [8.163, 0.624, 23.596], [0.342, 0.912, 22.576], [4.447, 4.692, 24.219], [3.967, 4.806, 20.829], [4.332, 1.53, 19.892], [7.72, 10.05, 21.098], [4.983, 0.812, 17.423], [3.604, 2.769, 24.388], [0.277, 0.335, 19.474], [10.251, 5.256, 20.046], [6.045, 9.013, 17.32], [5.676, 6.521, 24.501], [2.858, 0.9, 22.796], [1.811, 6.219, 22.956], [5.909, 2.178, 18.965], [1.229, 4.955, 17.554], [6.136, 4.048, 25.006], [4.927, 6.414, 20.03], [3.209, 4.598, 17.067], [3.626, 8.343, 18.413], [9.108, 6.714, 19.241], [6.965, 2.562, 24.086], [2.421, 8.552, 14.306], [7.973, 4.675, 18.815], [5.658, 6.838, 15.72], [1.851, 2.229, 18.333], [8.568, 4.209, 16.826], [7.304, 2.91, 17.039], [3.149, -0.005, 15.769], [-0.067, 6.561, 15.047], [9.48, 9.454, 14.287], [5.636, 2.158, 15.571], [0.771, 6.614, 16.558], [2.596, -0.012, 18.126], [7.267, 0.405, 15.225], [6.882, 5.676, 16.511], [9.971, 2.748, 20.219], [9.379, 5.959, 17.248], [1.174, 8.475, 16.454], [8.155, 9.4, 15.359], [7.453, 2.772, 13.313], [3.027, 4.492, 19.075], [2.112, 1.292, 16.72], [0.499, 0.748, 16.404], [5.075, 5.92, 14.422], [4.951, 3.567, 17.508], [2.646, 2.85, 15.923], [2.416, 6.129, 15.829], [4.274, 9.512, 17.249], [0.458, 7.389, 18.454]]}, "run_times": ["melt and quench of 2 cells with the learned potential PET-MAD, 64 runs (172 atoms): 2,232 to 5,396 s each on 4 vCPUs (AMD EPYC, Intel Xeon).", "r²SCAN relaxation, 128 runs (172 atoms): 120 to 1,000 s each on 16 vCPUs (AMD EPYC, Intel Xeon).", "HSE06 single point, 4 runs (172 atoms): 479 to 562 s each on 16 vCPUs (AMD EPYC)."]}